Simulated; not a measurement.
{"formula": "SrCdPF", "space_group": "P4/nmm", "property": "orbital make-up of the electronic states", "method": {"name": "r²SCAN, with Löwdin's projections of the states", "program": "our DFT code", "known_error": "In our tests on 61 crystals, our DFT code and VASP agreed within 0.05 eV on a centre and 1 point on a share nine times in ten, but another choice of orbitals often changes a share by 10 to 60% of itself, and typically moves a centre by 0.1 eV, or by 0.3 for an early metal's d and 0.7 for a metal's p."}, "notes": ["Our DFT code projects the states on free atoms' orbitals, made orthogonal by Löwdin's method, and our own script averages over energy, so counts and shares are approximate.", "A shell's centre is the mean energy of the middle 80% of its filled states, over all its element's atoms, and its marks are the means around their 10% and 90% points. Its count includes its share of the bonds, so a formally empty shell has one too.", "What a shell has below the lowest energy that is counted, as in the 2s bands of N, O and F, is left out, so its count can be short.", "In our tests against measurement (in arXiv:1505.05245 and arXiv:2007.11150), r²SCAN put the d states of Zn and Cd 1.6 to 3.2 eV too high.", "Energies are from the valence-band top, and states are counted down to −12 eV, or −17 for Cd 4d. A shell may have gaps between its marks, so its centre is a mean and needn't be a level. Weight in a distant band can pull a mark far out, and the centre too.", "The shares of the highest filled and the lowest empty state are means over any states that are degenerate with them. Those within 0.3 eV can differ, since a flatter band nearby can outweigh that state.", "The empty d shell of Sr is projected on for the shares, and not for the counts.", "The d shell of Sr is wide enough to take in part of the neighbours' states, so its weight in the filled states can be too high.", "The remaining notes are on the crystal's structure and ground state.", "The gap in r²SCAN is typically 20 to 30% too narrow, by our tests."], "caution": "Some of these results are doubtful; see the notes after them.", "values": {"filled_shells": {"Cd 4d": {"electrons_per_atom": 10.0, "centre_eV": -8.83, "lower_mark_eV": -9.7, "upper_mark_eV": -8.2}, "P 3p": {"electrons_per_atom": 4.7, "centre_eV": -2.04, "lower_mark_eV": -4.8, "upper_mark_eV": -0.6}, "F 2p": {"electrons_per_atom": 5.8, "centre_eV": -5.84, "lower_mark_eV": -6.3, "upper_mark_eV": -5.4}}, "shares_within_0.3_eV_of_the_valence_band_top_percent": {"P 3p": 86, "Sr 4d": 6, "Cd 4d": 4, "F 2p": 1, "the rest": 3}, "shares_within_0.3_eV_of_the_conduction_band_bottom_percent": {"P 3p": 24, "Sr 4d": 4, "F 2p": 1, "the rest": 71}, "shares_of_the_highest_filled_state_percent": {"P 3p": 88, "Sr 4d": 6, "Cd 4d": 4, "F 2p": 1, "the rest": 1}, "shares_of_the_lowest_empty_state_percent": {"P 3p": 21, "Sr 4d": 1, "the rest": 78}}, "structure": {"origin_choice": 2, "cell": {"a": 4.219, "c": 9.098}, "sites": [["Sr", "2c", 0.25, 0.25, 0.3532], ["Cd", "2a", 0.75, 0.25, 0], ["P", "2c", 0.25, 0.25, 0.8163], ["F", "2b", 0.75, 0.25, 0.5]], "relaxed_in": "r²SCAN", "starting_structure": "a calculated one from the Alexandria database"}, "ground_state": {"method": "r²SCAN", "program": "our DFT code", "energy_above_hull_meV_per_atom": 39, "magnetic_order": "none"}, "notes_on_the_results": {"notes": ["The rest of the states lies in shells that aren't named, such as most elements' outer s, or in no orbital, as between the atoms. At the conduction-band bottom it is so large that the named shells are a poor description. Most metals' empty p shells aren't projected on, so their neighbours' counts and shares take in part of that weight."]}, "run_times": {"this_property": ["Our DFT code, r²SCAN single point with density of states, 2 runs (8 atoms, 108 k-points, 1,014-point k-mesh for the density of states): 12 to 16 s each on 16 vCPUs (Intel Xeon).", "Of these, the runs added for the analysis of the shells (methods run: r²SCAN) used 4.3 vCPU-minutes.", "Of these, the runs added for the analysis of the band edges (methods run: r²SCAN) used 3.2 vCPU-minutes.", "A calculation may also rest on runs that weren't added for it."]}}